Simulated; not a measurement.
{"material": "amorphous SiO₂/largely crystalline HfO₂ with an oxide layer of 50% Dy and 50% Ge", "family": "dipole layers between amorphous silica and largely crystalline hafnia", "design": {"dopant": "Ge", "codopant": "Dy", "share": 50}, "added_cations_1e14_per_cm2": {"Dy": 3.63, "Ge": 3.63}, "method": "Learned potentials made this structure. NEP89 quenched the two films, and PET-MAD relaxed them, and then, with every mass set to 25 u, melted the middle of the stack at 5000 K, held it at 3200 K for 4.5 ps, cooled it to 1400 K in 9 ps and then to 100 K, and relaxed it. r²SCAN in our DFT code at 500 eV (PAW, Γ point, dipole correction) then relaxed it for up to 12 steps, towards 0.12 eV/Å. Atoms tagged 0 stayed where the potentials put them, and those tagged 2 moved as one body. The undoped stacks' and crystalline oxides' values were calculated beforehand in our DFT code, with the same PAW files. A threshold shift is the vacuum step of a blank, which is the same stack with a layer of HfO₂, less this stack's. The learned potential is poor for open 4f shells, so it melted Y in place of Dy, and only the DFT relaxation tells the two apart. There Dy is trivalent, with its 4f electrons held in the core, so their levels are left out of the gap.", "check_against_measurements": "This method missed its check: for six elements, differences between mean shifts were 0.32 V off, where 0.25 was allowed and predicting no change gives 0.44. That supports a large change's direction, and not its size. The other quantities are unchecked. Measured with Dy alone, in other stacks: about −0.25 V from a 1 nm cap, of which an unknown share reached the interface (Van Elshocht et al., Journal of Vacuum Science and Technology B 27, 209, 2009). No measured shift was compared for Ge.", "limits": "There is no silicon channel, gate metal or fixed charge, and the layer was put at the interface by hand. The potentials have no explicit long-range electrostatics. PET-MAD's energies favour large dipoles more than r²SCAN's do, so it probably exaggerates differences between layers. The slab's free faces can set its gap. The melt's height is fixed by an assumed volume for each oxide, which the added thickness mostly repeats.", "note": "This is one small glass. Its step scatters from glass to glass by 0.6 to 1.2 V, depending on the layer, so only the mean of many is a prediction. A state's shares are as our DFT code divides it among the atoms, and another division would give other shares.", "caution": "Some of these results are doubtful; see the notes after them.", "zero_of_the_shifts": "The blank only adds HfO₂ to HfO₂, which should shift nothing, yet its vacuum step lies 0.26 ± 0.05 V from that of the stack with no layer, for an unknown cause. So the zero of these shifts is unsure by about that much, and those from the blank were mostly more negative than the measured ones. This layer's mean shift is negative from the blank and positive from the stack with no layer, so the calculation doesn't show which way it moves a threshold.", "threshold_shift_of_all_cells_V": {"mean": -0.188, "standard_error": 0.068, "cells": 127, "mean_from_the_stack_with_no_layer": 0.074}, "r2SCAN": {"vacuum_step_hafnia_less_silica_eV": -0.498, "slab_gap_eV": 4.097, "highest_filled_state_shares": {"O": 0.95, "Si": 0.0, "Hf": 0.05, "Dy": 0.0, "Ge": 0.0}, "lowest_empty_state_shares": {"O": 0.64, "Si": 0.04, "Hf": 0.06, "Dy": 0.13, "Ge": 0.13}, "threshold_shift_V": -0.27, "largest_force_left_eV_per_angstrom": 0.116, "dopants": {"Dy": {"effective_coordination_number": 4.45, "oxygen_bond_angstrom": 2.201, "share_of_its_oxygens_on_Si": 0.23, "share_of_its_oxygens_on_Hf": 0.54}, "Ge": {"effective_coordination_number": 4.19, "oxygen_bond_angstrom": 1.768, "share_of_its_oxygens_on_Si": 0.14, "share_of_its_oxygens_on_Hf": 0.5}}, "Si_O_Si_bridges": 45, "oxygens_on_one_Si": 6, "O_O_bonds": 0}, "structure_from_the_learned_potentials": {"cell_angstrom": [10.5, 10.5, 29.0], "elements": "O Si Si O O Si Si O O Si O O O O O O Si Si O O O O O Si O O O O O Si O O Si Si Si O O O O O Si O Si O O Si O Si O O O O O O Si Si Si O Si O Si O O O O O Si Si Si O O O O O Hf O O O O O Hf O Hf O Hf O O O O Hf O O O O O Hf O Hf Hf O Hf O O Hf Hf O O O O Hf O O Hf O O Hf Hf O Hf Hf O Hf Hf O O O Hf O O O O Hf O Hf O O Hf Hf O O O O O O O O Dy O O O O Ge Dy O Dy Ge O Ge O O Ge O Dy O O O", "tags": "1000100101101101111100110000111110100111001011001001100111001011001001112222122121212212112222211222212112121122122112121111112121122112221111111111111111111111111111", "positions_angstrom": [[0.714, 3.838, 10.476], [0.858, 0.258, 6.439], [0.683, 7.931, 6.091], [0.767, 7.976, 7.721], [7.578, 1.637, 12.256], [5.648, 7.048, 6.346], [1.409, 3.101, 6.504], [4.418, 5.612, 12.806], [6.904, 7.275, 5.294], [3.3, 1.492, 11.932], [2.867, 2.166, 13.332], [8.52, 2.298, 7.967], [4.889, 1.758, 11.801], [6.085, 9.97, 11.669], [2.857, 6.079, 7.811], [2.932, 10.422, 12.034], [0.634, 5.38, 11.003], [6.292, 1.077, 11.418], [9.68, 6.006, 11.41], [2.063, 8.926, 9.969], [10.346, 3.455, 6.246], [1.143, 9.414, 5.557], [4.072, 6.761, 15.176], [9.946, 9.848, 11.293], [4.306, 6.373, 5.69], [8.108, 4.556, 6.745], [7.948, 8.412, 7.378], [8.141, 2.042, 5.494], [8.489, 9.322, 11.604], [7.635, 2.597, 9.274], [7.43, 4.848, 11.729], [1.247, 6.203, 9.746], [3.25, 6.378, 12.019], [8.178, 8.204, 5.757], [7.07, 8.901, 10.928], [1.36, 10.481, 7.962], [1.685, 6.778, 5.563], [2.504, 1.952, 10.58], [6.655, 9.22, 9.397], [1.775, 5.618, 12.179], [8.206, 0.493, 6.047], [6.148, 6.028, 7.494], [9.05, 2.196, 11.755], [6.993, 0.261, 7.142], [9.807, 3.21, 12.733], [2.2, 9.076, 11.586], [1.627, 2.932, 8.091], [8.802, 3.104, 6.57], [10.106, 9.558, 9.703], [5.395, 8.51, 7.075], [6.852, 3.969, 8.996], [8.835, 2.814, 10.315], [3.731, 6.562, 10.457], [9.749, 0.4, 6.561], [2.838, 5.842, 6.217], [1.967, 3.173, 9.666], [8.072, 5.982, 10.828], [7.138, 7.309, 11.139], [6.639, 9.308, 7.81], [1.596, 1.596, 5.871], [3.024, 2.591, 14.941], [2.412, 4.269, 5.931], [0.618, 9.051, 12.149], [6.64, 1.454, 9.853], [9.667, 7.594, 5.568], [8.064, 9.692, 5.052], [2.796, 5.825, 9.364], [0.899, 9.18, 8.812], [7.376, 5.182, 8.062], [8.268, 5.968, 9.19], [1.502, 2.693, 15.402], [3.152, 4.269, 9.644], [4.519, 6.586, 22.136], [4.189, 8.335, 23.947], [3.041, 10.086, 23.521], [6.998, 4.836, 23.901], [9.668, 10.115, 14.403], [9.442, 8.339, 23.944], [7.041, 10.089, 21.942], [8.612, 4.558, 16.88], [0.377, 1.336, 22.415], [6.458, 5.149, 14.977], [5.634, 4.835, 22.423], [0.501, 6.614, 18.424], [3.044, 3.086, 23.519], [1.746, 4.841, 23.897], [3.069, 8.377, 19.678], [7.047, 6.58, 21.94], [3.862, 1.554, 15.902], [2.021, 9.98, 19.863], [4.517, 3.086, 22.128], [4.515, 10.089, 22.137], [9.768, 6.59, 22.132], [1.744, 1.336, 23.887], [9.442, 4.841, 23.948], [4.508, 4.909, 18.513], [5.794, 8.26, 20.367], [8.297, 6.586, 23.524], [5.632, 1.338, 22.426], [9.44, 1.332, 23.943], [8.295, 3.087, 23.53], [9.332, 8.638, 16.569], [1.791, 3.09, 21.935], [1.918, 3.217, 19.744], [6.988, 3.184, 19.883], [7.047, 3.087, 21.943], [3.056, 1.159, 19.33], [9.767, 3.09, 22.139], [3.251, 6.425, 17.861], [4.308, 1.611, 17.83], [9.761, 10.086, 22.126], [7.0, 8.336, 23.893], [10.093, 1.272, 18.55], [1.791, 10.083, 21.934], [1.796, 6.586, 21.935], [6.882, 9.894, 19.763], [9.746, 4.922, 18.557], [4.186, 1.341, 23.947], [7.082, 6.735, 19.676], [3.044, 6.585, 23.522], [0.599, 4.778, 20.278], [7.593, 6.52, 16.376], [2.003, 6.692, 19.764], [6.122, 5.973, 17.842], [0.594, 8.359, 20.319], [0.484, 3.163, 18.304], [0.382, 4.84, 22.42], [8.618, 6.705, 18.168], [1.748, 8.338, 23.892], [8.259, 4.888, 19.903], [5.734, 4.856, 20.212], [8.295, 10.085, 23.523], [6.998, 1.34, 23.902], [9.728, 8.415, 18.736], [8.383, 8.21, 20.205], [4.188, 4.832, 23.942], [0.381, 8.34, 22.416], [5.63, 8.337, 22.423], [7.058, 0.108, 16.026], [6.144, 1.352, 20.32], [8.374, 2.776, 14.732], [0.655, 1.403, 20.297], [8.725, 10.35, 18.97], [3.246, 3.371, 18.109], [5.785, 3.103, 18.083], [3.908, 3.958, 15.054], [10.318, 1.858, 14.465], [4.186, 9.031, 16.779], [6.911, 8.504, 18.15], [3.116, 4.975, 20.011], [10.086, 0.905, 11.732], [5.974, 9.239, 16.83], [8.308, 4.66, 13.68], [5.673, 0.143, 18.106], [0.005, 8.022, 14.658], [8.737, 10.15, 15.903], [1.695, 7.912, 15.848], [4.777, 5.358, 14.509], [0.719, 10.021, 18.318], [8.435, 2.487, 18.734], [3.26, 7.564, 16.482], [2.923, 7.916, 12.442], [7.586, 2.667, 16.627], [9.004, 6.457, 14.783], [9.491, 1.159, 16.547], [6.58, 8.047, 15.633]]}, "structure_after_r2SCAN": {"cell_angstrom": [10.5, 10.5, 29.0], "elements": "O Si Si O O Si Si O O Si O O O O O O Si Si O O O O O Si O O O O O Si O O Si Si Si O O O O O Si O Si O O Si O Si O O O O O O Si Si Si O Si O Si O O O O O Si Si Si O O O O O Hf O O O O O Hf O Hf O Hf O O O O Hf O O O O O Hf O Hf Hf O Hf O O Hf Hf O O O O Hf O O Hf O O Hf Hf O Hf Hf O Hf Hf O O O Hf O O O O Hf O Hf O O Hf Hf O O O O O O O O Dy O O O O Ge Dy O Dy Ge O Ge O O Ge O Dy O O O", "tags": "1000100101101101111100110000111110100111001011001001100111001011001001112222122121212212112222211222212112121122122112121111112121122112221111111111111111111111111111", "positions_angstrom": [[0.599, 3.835, 10.466], [0.858, 0.258, 6.439], [0.683, 7.931, 6.091], [0.767, 7.976, 7.721], [7.427, 1.668, 12.253], [5.648, 7.048, 6.346], [1.409, 3.101, 6.504], [4.196, 5.603, 12.885], [6.904, 7.275, 5.294], [3.182, 1.483, 11.96], [2.73, 2.105, 13.37], [8.52, 2.298, 7.967], [4.766, 1.777, 11.778], [5.989, 9.988, 11.649], [2.857, 6.079, 7.811], [2.883, 10.406, 12.012], [0.517, 5.388, 10.964], [6.167, 1.097, 11.395], [9.587, 6.044, 11.379], [2.013, 8.889, 9.984], [10.346, 3.455, 6.246], [1.143, 9.414, 5.557], [3.342, 6.647, 15.226], [9.88, 9.948, 11.254], [4.306, 6.373, 5.69], [8.108, 4.556, 6.745], [7.948, 8.412, 7.378], [8.141, 2.042, 5.494], [8.426, 9.393, 11.54], [7.602, 2.586, 9.266], [7.299, 4.879, 11.675], [1.156, 6.173, 9.69], [3.092, 6.39, 12.026], [8.178, 8.204, 5.757], [7.001, 8.937, 10.925], [1.36, 10.481, 7.962], [1.685, 6.778, 5.563], [2.381, 1.957, 10.614], [6.611, 9.236, 9.387], [1.635, 5.619, 12.143], [8.206, 0.493, 6.047], [6.148, 6.028, 7.494], [8.896, 2.259, 11.799], [6.993, 0.261, 7.142], [9.47, 3.278, 12.881], [2.096, 9.087, 11.608], [1.627, 2.932, 8.091], [8.802, 3.104, 6.57], [10.098, 9.658, 9.669], [5.395, 8.51, 7.075], [6.852, 3.969, 8.996], [8.765, 2.828, 10.333], [3.627, 6.559, 10.48], [9.749, 0.4, 6.561], [2.838, 5.842, 6.217], [1.88, 3.175, 9.685], [7.994, 6.015, 10.822], [7.082, 7.352, 11.153], [6.639, 9.308, 7.81], [1.596, 1.596, 5.871], [2.606, 2.53, 14.963], [2.412, 4.269, 5.931], [0.516, 9.148, 12.126], [6.573, 1.466, 9.836], [9.667, 7.594, 5.568], [8.064, 9.692, 5.052], [2.722, 5.82, 9.365], [0.899, 9.18, 8.812], [7.376, 5.182, 8.062], [8.221, 6.005, 9.185], [1.049, 2.67, 15.258], [3.064, 4.27, 9.679], [3.693, 6.68, 22.202], [3.363, 8.429, 24.013], [2.214, 10.18, 23.588], [6.172, 4.93, 23.967], [9.016, 10.183, 14.468], [8.616, 8.432, 24.011], [6.215, 10.183, 22.008], [7.908, 4.63, 16.969], [-0.449, 1.43, 22.481], [5.933, 5.158, 15.103], [4.808, 4.929, 22.489], [-0.25, 6.7, 18.479], [2.218, 3.179, 23.585], [0.92, 4.935, 23.964], [2.264, 8.492, 19.712], [6.22, 6.674, 22.006], [3.298, 1.543, 16.068], [1.21, 10.083, 19.938], [3.691, 3.18, 22.194], [3.689, 10.182, 22.203], [8.942, 6.683, 22.198], [0.918, 1.43, 23.954], [8.615, 4.935, 24.014], [3.732, 4.994, 18.576], [4.99, 8.347, 20.41], [7.471, 6.68, 23.591], [4.806, 1.432, 22.492], [8.613, 1.426, 24.009], [7.469, 3.181, 23.596], [8.618, 8.73, 16.638], [0.965, 3.184, 22.001], [1.144, 3.302, 19.814], [6.207, 3.29, 19.946], [6.221, 3.18, 22.009], [2.282, 1.242, 19.447], [8.941, 3.184, 22.205], [2.511, 6.511, 17.915], [3.626, 1.689, 18.014], [8.935, 10.18, 22.192], [6.174, 8.429, 23.959], [9.299, 1.364, 18.634], [0.965, 10.177, 22.0], [0.97, 6.679, 22.001], [6.086, 9.974, 19.826], [8.998, 5.017, 18.666], [3.36, 1.434, 24.013], [6.293, 6.819, 19.757], [2.217, 6.679, 23.589], [-0.201, 4.856, 20.35], [6.908, 6.575, 16.474], [1.224, 6.803, 19.831], [5.378, 6.044, 17.9], [-0.21, 8.453, 20.384], [-0.275, 3.243, 18.36], [-0.444, 4.934, 22.486], [7.872, 6.779, 18.282], [0.922, 8.432, 23.958], [7.468, 4.972, 19.979], [4.934, 4.951, 20.282], [7.469, 10.179, 23.59], [6.171, 1.434, 23.968], [8.919, 8.525, 18.827], [7.579, 8.304, 20.298], [3.362, 4.926, 24.008], [-0.445, 8.433, 22.483], [4.803, 8.431, 22.489], [6.346, 0.17, 16.035], [5.287, 1.458, 20.347], [7.804, 2.869, 14.8], [-0.153, 1.5, 20.369], [7.943, 10.448, 19.08], [2.504, 3.43, 18.209], [5.049, 3.222, 18.148], [3.509, 3.88, 15.138], [9.721, 1.878, 14.612], [3.526, 9.043, 16.756], [6.219, 8.588, 18.196], [2.314, 5.073, 20.065], [9.951, 0.983, 11.782], [5.289, 9.299, 16.848], [7.802, 4.713, 13.757], [4.952, 0.182, 18.147], [-0.681, 8.096, 14.79], [8.023, 10.229, 15.935], [1.06, 7.982, 15.859], [4.26, 5.347, 14.619], [-0.074, 10.127, 18.384], [7.638, 2.568, 18.784], [2.603, 7.583, 16.5], [2.796, 7.919, 12.456], [6.846, 2.784, 16.656], [8.387, 6.506, 14.896], [8.754, 1.229, 16.619], [5.899, 8.077, 15.673]]}, "notes_on_the_results": {"known_limit": "Where our DFT code holds a lanthanide's 4f shell in the core, it uses pslibrary's PAW files with an added f projector. That projector was set by agreement with VASP, so a repeat in VASP isn't wholly independent. "}, "run_times": ["melt and quench of 2 cells with the learned potential PET-MAD, 64 runs (166 atoms): 1,964 to 5,375 s each on 4 vCPUs (AMD EPYC, Intel Xeon).", "r²SCAN relaxation in our DFT code, 128 runs (166 atoms): 105 to 1,311 s each on 16 vCPUs (AMD EPYC, Intel Xeon).", "HSE06 single point in our DFT code, 4 runs (166 atoms): 472 to 553 s each on 16 vCPUs (AMD EPYC)."]}